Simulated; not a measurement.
{"formula": "Mg3CrN4", "space_group": "Pmn2_1", "property": "lattice thermal conductivity", "of": {"temperature_K": 300}, "method": {"name": "the phonons' Boltzmann equation with three-phonon, four-phonon and isotope scattering, and wave-like tunnelling between branches, on forces from r²SCAN", "program": "The DFT code, phono3py 4.13 and FourPhonon 1.3, with our own scripts for the force constants", "known_error": "In our test of r²SCAN near 300 K on 44 crystals that are bonded in three dimensions, it lay typically 13% above single crystals' measured values and 50% above polycrystals', and one in ten was off by a factor of 2."}, "notes": ["The conductivity is a mean over directions, for the perfect lattice as it is at 0 K, whether or not that survives to this temperature.", "The force constants were fitted to the forces in 86 randomly displaced supercells, with Born charges found by perturbation theory with r²SCAN.", "The strongest bonds set the cubic forces' share, which says little of a loosely held atom.", "The carriers' medians are weighted by the heat that each mode carries, and that of the free path needn't be the product of the other two. These medians follow whichever modes still carry the heat, so more scattering can raise them.", "Branches are counted from the lowest at each wavevector.", "The phonons' mesh has 441 wavevectors, and a listed mode's share of the heat is that of all its equivalent wavevectors together. The modes nearest Γ also stand for the longer waves that the mesh misses, so their shares, and those of the lowest frequencies, depend on the mesh.", "Tunnelling between branches is in the conductivity, and is left out of the shares of the heat and of the medians.", "The grains' walls are taken to scatter every phonon. The values by axis within one grain include tunnelling.", "The crystal is taken as perfectly ordered, and any mixing of its elements on one kind of site, as in a solid solution, would usually lower the conductivity, and greatly if their masses differ widely.", "An element's sites are numbered in the order in which the structure lists them.", "Wavevectors q are in the reciprocal axes of the conventional cell.", "The remaining notes are on the crystal's structure and ground state.", "The gap in r²SCAN is typically 20 to 30% too narrow, by our tests."], "values": {"conductivity_W_per_m_K": 27, "conductivity_by_axis_W_per_m_K": {"a": 29, "b": 23, "c": 29}, "isotopically_pure_conductivity_W_per_m_K": 28, "conductivity_in_100_nm_grains_W_per_m_K": 14, "conductivity_by_axis_within_one_100_nm_grain_W_per_m_K": {"a": 14, "b": 11, "c": 16}, "frequency_below_which_heat_is_carried_in_100_nm_grains_cm-1": {"50%": 139, "90%": 271}, "percent_of_heat_by_the_lowest_three_branches_in_100_nm_grains": 54, "lattice_thermal_diffusivity_mm2_per_s": 11, "isochoric_heat_capacity_MJ_per_m3_K": 2.39, "heat_carriers": {"median_free_path_nm": 96, "median_speed_km_per_s": 4.3, "median_lifetime_ps": 20, "percent_of_heat_capacity_that_carries_half_the_heat": 1.1}, "frequency_below_which_heat_is_carried_cm-1": {"50%": 91, "90%": 215}, "percent_of_heat_by_frequency_cm-1": {"0 to 50": 18, "50 to 100": 35, "100 to 150": 22, "150 to 200": 11, "200 to 250": 7, "250 to 300": 3, "over 300": 4}, "percent_of_heat_by_branch": {"1": 21, "2": 29, "3": 24, "4": 5, "5": 4, "6": 3, "7 to 48": 15}, "modes_that_carry_the_most_heat": [{"branch": 2, "at": "q = (1/7, 0, 0)", "equivalent_wavevectors": 2, "frequency_cm-1": 37, "speed_km_per_s": 5.0, "lifetime_ps": 170, "percent_of_heat": 2.8}, {"branch": 3, "at": "q = (1/7, 1/7, 1/9)", "equivalent_wavevectors": 8, "frequency_cm-1": 110, "speed_km_per_s": 7.9, "lifetime_ps": 20, "percent_of_heat": 2.7}, {"branch": 3, "at": "q = (0, 0, 1/9)", "equivalent_wavevectors": 2, "frequency_cm-1": 60, "speed_km_per_s": 8.2, "lifetime_ps": 58, "percent_of_heat": 2.5}, {"branch": 3, "at": "q = (1/7, 0, 0)", "equivalent_wavevectors": 2, "frequency_cm-1": 61, "speed_km_per_s": 8.2, "lifetime_ps": 54, "percent_of_heat": 2.4}, {"branch": 2, "at": "q = (1/7, 1/7, 1/9)", "equivalent_wavevectors": 8, "frequency_cm-1": 59, "speed_km_per_s": 4.4, "lifetime_ps": 56, "percent_of_heat": 2.3}, {"branch": 3, "at": "q = (1/7, 0, 1/9)", "equivalent_wavevectors": 4, "frequency_cm-1": 85, "speed_km_per_s": 8.3, "lifetime_ps": 30, "percent_of_heat": 2.3}, {"branch": 3, "at": "q = (0, 1/7, 1/9)", "equivalent_wavevectors": 4, "frequency_cm-1": 91, "speed_km_per_s": 8.2, "lifetime_ps": 27, "percent_of_heat": 2.1}, {"branch": 2, "at": "q = (0, 0, 1/9)", "equivalent_wavevectors": 2, "frequency_cm-1": 34, "speed_km_per_s": 4.7, "lifetime_ps": 150, "percent_of_heat": 2.0}], "heat_capacity_weighted_anharmonic_linewidth_percent_of_frequency": 0.79, "cubic_forces_at_classical_thermal_displacements_percent_of_harmonic": 14, "four_phonon_percent_of_heat_carrying_phonons_scattering": 3, "tunnelling_percent_of_conductivity": 1}, "structure": {"cell": {"a": 6.556, "b": 5.678, "c": 5.147}, "sites": [["Mg", "2a", 0, 0.1525, 0], ["Mg", "4b", 0.247, 0.3282, 0.4983], ["Cr", "2a", 0, 0.8259, 0.4885], ["N", "2a", 0, 0.1176, 0.5916], ["N", "2a", 0, 0.8214, 0.1561], ["N", "4b", 0.2215, 0.6821, 0.5934]], "relaxed_in": "r²SCAN", "starting_structure": "a calculated one from the Alexandria database"}, "ground_state": {"method": "r²SCAN", "program": "dft", "energy_above_hull_meV_per_atom": 0, "magnetic_order": "none"}, "notes_on_the_results": {"notes": ["The conductivity would be 3% higher without four-phonon scattering, and 2% lower in the relaxation-time approximation.", "Our own correction for the longest sound waves, which phono3py's mesh samples poorly, gives 15% of the conductivity.", "By the fitted force constants, the lowest optical mode at Γ is 168 cm⁻¹, moving the atoms mostly along a, with 46% of its kinetic energy on Mg (28% on Mg1 and 18% on Mg2), 31% on N (24% on N3) and 23% on Cr; and the lowest mode of the waves that double the cell, at q = (0, 1/2, 0), is 88 cm⁻¹, moving the atoms mostly along a, with 41% of its kinetic energy on Mg (24% on Mg2 and 17% on Mg1), 31% on N (16% on N3) and 28% on Cr. A mode can be low because its atoms are heavy, so these shares needn't show which atom is held most loosely.", "A separate calculation of its harmonic spectrum, by frozen waves, found no imaginary mode at its own wavevectors."]}, "run_times": {"this_property": ["Drawing of randomly displaced supercells: 2 s on 4 vCPUs (AMD EPYC).", "r²SCAN single point, 62 runs: from 7 s (64 atoms, 6 k-points) to 17 s (80 atoms, 9 k-points) on 16 vCPUs (AMD EPYC), summing to 11 min.", "r²SCAN single point, 28 runs: from 12 s (48 atoms, 4 k-points) to 22 s (48 atoms, 2×2×2 k-mesh) on 4 vCPUs (AMD EPYC), summing to 7.7 min.", "r²SCAN DFPT permittivity and Born charges with their ground state (16 atoms, 72 k-points, further k-points of its own for the field's response): 14 s on 16 vCPUs (AMD EPYC).", "phono3py and FourPhonon, phonon Boltzmann transport with three-phonon scattering and randomly sampled four-phonon processes, after a fit of force constants to given forces (16 atoms, 441 three-phonon q-points): 4.2 min on 16 vCPUs (AMD EPYC).", "Together these used 4.6 vCPU-hours."]}}